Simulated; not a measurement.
{"formula": "Y2(CN2)3", "space_group": "R-3c", "property": "phonon spectrum", "method": {"name": "harmonic phonons by finite displacements in r²SCAN", "program": "The DFT code for the forces and phonopy 4.13 for the interpolation, with our own scripts for the force constants and sums", "known_error": "In our tests of r²SCAN on insulators without moments, the highest optical frequency at Γ, without any longitudinal shift, was typically 1.3% from the measured one (91 crystals) and the entropy at 298 K 1.2% (62), with nine in ten within about 6 and 4%, but one soft polar mode was 30% too low."}, "notes": ["The force constants are from frozen waves at 4 distinct wavevectors, on a superlattice that is at least 12 Å across.", "The LO–TO splitting is from Born charges and ε∞ found by perturbation theory with r²SCAN.", "The sums over the modes are given whether or not the crystal survives to each temperature, and leave out anharmonicity and thermal expansion.", "An instability between the calculated wavevectors could be missed, as could a weak one to a uniform strain.", "The Debye temperature is that of a Debye spectrum with the same mean frequency, and can lie far from the usual one, which rests on the sound waves.", "The dispersion's lines are in the reciprocal axes of the conventional cell, and run from Γ up to the wave that doubles the primitive cell. A point with * is interpolated, which is least sure for the lowest branches, and can make a real mode imaginary. At ζ = 0 the longitudinal modes have their shift for that direction.", "Wavevectors q are in the reciprocal axes of the conventional cell.", "The remaining notes are on the crystal's structure and ground state.", "The gap in r²SCAN is typically 20 to 30% too narrow, by our tests."], "structure": {"cell": {"a": 6.451, "c": 29.738}, "sites": [["Y", "12c", 0, 0, 0.1635], ["C", "18e", 0.2926, 0, 0.25], ["N", "36f", 0.0065, 0.4143, 0.9553]], "relaxed_in": "r²SCAN", "starting_structure": "a calculated one from the Materials Project"}, "values": {"has_imaginary_modes": false, "highest_frequency_cm-1": 2257, "optical_frequencies_at_gamma_cm-1": [68, 68, 92, 107, 113, 122, 122, 138, 153, 164, 164, 170, 177, 177, 182, 182, 215, 215, 231, 231, 252, 256, 256, 282, 304, 304, 310, 310, 323, 326, 326, 339, 339, 343, 345, 345, 374, 404, 445, 641, 641, 641, 642, 642, 648, 675, 675, 676, 676, 689, 700, 1352, 1352, 1358, 1360, 1360, 1366, 2063, 2063, 2063, 2063, 2079, 2257], "frequencies_at_zone_boundary_cm-1": {"q = (0, 0, 3/2)": [45, 45, 45, 45, 94, 94, 126, 126, 140, 140, 140, 140, 159, 159, 170, 170, 194, 194, 194, 194, 213, 213, 213, 213, 290, 290, 290, 290, 312, 312, 312, 312, 330, 330, 341, 341, 341, 341, 399, 399, 429, 429, 641, 641, 641, 641, 644, 644, 676, 676, 676, 676, 695, 695, 1356, 1356, 1356, 1356, 1362, 1362, 2063, 2063, 2063, 2063, 2255, 2255], "q = (0, 1/2, 1)": [48, 49, 87, 96, 105, 113, 121, 132, 132, 134, 138, 140, 149, 150, 158, 164, 166, 171, 178, 185, 207, 235, 247, 255, 266, 299, 300, 301, 301, 305, 313, 315, 323, 326, 332, 333, 338, 353, 387, 403, 405, 426, 636, 638, 646, 646, 646, 649, 676, 678, 679, 681, 695, 696, 1353, 1357, 1357, 1358, 1359, 1363, 2069, 2069, 2094, 2107, 2115, 2162], "q = (1/2, 0, 1/2)": [50, 50, 78, 78, 115, 115, 121, 121, 137, 137, 147, 147, 154, 154, 167, 167, 170, 170, 177, 177, 218, 218, 235, 235, 274, 274, 303, 303, 309, 309, 316, 316, 326, 326, 336, 336, 352, 352, 393, 393, 416, 416, 637, 637, 646, 646, 648, 648, 677, 677, 680, 680, 697, 697, 1353, 1353, 1358, 1358, 1362, 1362, 2068, 2068, 2083, 2083, 2151, 2151]}, "dispersion_cm-1": {"(ζ, 0, 0)": {"ζ = 0": [0, 0, 0, 68, 68, 92, 107, 113, 122, 122, 138, 153, 164, 164, 170, 177, 177, 182, 187, 215, 219, 231, 231, 252, 256, 271, 282, 304, 304, 310, 323, 325, 325, 326, 339, 343, 345, 345, 374, 404, 406, 445, 641, 641, 641, 642, 648, 651, 675, 676, 676, 689, 692, 700, 1352, 1352, 1358, 1360, 1360, 1366, 2063, 2063, 2063, 2079, 2088, 2257], "ζ = 3/4*": [37, 60, 67, 75, 95, 99, 124, 125, 128, 133, 138, 150, 154, 159, 162, 168, 178, 184, 187, 200, 208, 222, 228, 237, 270, 283, 299, 302, 310, 312, 316, 317, 328, 329, 334, 338, 344, 348, 384, 395, 417, 431, 639, 640, 644, 645, 645, 647, 676, 677, 677, 680, 693, 697, 1354, 1354, 1358, 1359, 1360, 1362, 2062, 2067, 2069, 2084, 2173, 2214], "ζ = 3/2": [48, 49, 87, 96, 105, 113, 121, 132, 132, 134, 138, 140, 149, 150, 158, 164, 166, 171, 178, 185, 207, 235, 247, 255, 266, 299, 300, 301, 301, 305, 313, 315, 323, 326, 332, 333, 338, 353, 387, 403, 405, 426, 636, 638, 646, 646, 646, 649, 676, 678, 679, 681, 695, 696, 1353, 1357, 1357, 1358, 1359, 1363, 2069, 2069, 2094, 2107, 2115, 2162]}, "(ζ, ζ, 0)": {"ζ = 0": [0, 0, 0, 68, 68, 92, 107, 113, 122, 122, 138, 153, 164, 164, 170, 177, 177, 182, 187, 215, 219, 231, 231, 252, 256, 271, 282, 304, 304, 310, 323, 325, 325, 326, 339, 343, 345, 345, 374, 404, 406, 445, 641, 641, 641, 642, 648, 651, 675, 676, 676, 689, 692, 700, 1352, 1352, 1358, 1360, 1360, 1366, 2063, 2063, 2063, 2079, 2088, 2257], "ζ = 1/3*": [68, 71, 83, 90, 114, 114, 115, 120, 122, 132, 139, 144, 151, 155, 159, 162, 167, 179, 182, 189, 204, 208, 248, 252, 273, 287, 289, 305, 306, 315, 317, 318, 320, 327, 328, 334, 349, 352, 402, 404, 406, 407, 637, 637, 646, 646, 647, 647, 678, 678, 679, 679, 696, 696, 1353, 1355, 1356, 1359, 1361, 1362, 2067, 2069, 2098, 2100, 2134, 2136], "ζ = 1/2": [48, 49, 87, 96, 105, 113, 121, 132, 132, 134, 138, 140, 149, 150, 158, 164, 166, 171, 178, 185, 207, 235, 247, 255, 266, 299, 300, 301, 301, 305, 313, 315, 323, 326, 332, 333, 338, 353, 387, 403, 405, 426, 636, 638, 646, 646, 646, 649, 676, 678, 679, 681, 695, 696, 1353, 1357, 1357, 1358, 1359, 1363, 2069, 2069, 2094, 2107, 2115, 2162]}, "(0, 0, ζ)": {"ζ = 0": [0, 0, 0, 68, 68, 92, 108, 113, 122, 122, 138, 153, 164, 164, 170, 177, 177, 182, 182, 215, 215, 231, 231, 252, 256, 256, 304, 304, 310, 310, 323, 325, 325, 339, 339, 343, 345, 345, 374, 404, 413, 448, 641, 641, 641, 642, 642, 648, 675, 675, 676, 676, 689, 700, 1352, 1352, 1358, 1360, 1360, 1366, 2063, 2063, 2063, 2063, 2253, 2257], "ζ = 3/4*": [25, 25, 60, 60, 80, 92, 105, 122, 127, 127, 135, 154, 154, 155, 168, 183, 183, 191, 191, 212, 212, 225, 225, 227, 267, 267, 304, 304, 310, 310, 320, 320, 324, 339, 339, 339, 343, 343, 384, 410, 412, 443, 641, 641, 641, 641, 642, 647, 675, 675, 676, 676, 691, 699, 1353, 1353, 1359, 1359, 1359, 1365, 2063, 2063, 2063, 2063, 2254, 2257], "ζ = 3/2": [45, 45, 45, 45, 94, 94, 126, 126, 140, 140, 140, 140, 159, 159, 170, 170, 194, 194, 194, 194, 213, 213, 213, 213, 290, 290, 290, 290, 312, 312, 312, 312, 330, 330, 341, 341, 341, 341, 399, 399, 429, 429, 641, 641, 641, 641, 644, 644, 676, 676, 676, 676, 695, 695, 1356, 1356, 1356, 1356, 1362, 1362, 2063, 2063, 2063, 2063, 2255, 2255]}}, "density_of_states": {"bin_width_cm-1": 200, "percent_of_modes": [30, 30, 4, 18, 0, 0, 9, 0, 0, 0, 8, 1]}, "mean_frequency_cm-1": 581, "mean_frequency_by_element_cm-1": {"Y": 176, "C": 863, "N": 574}, "debye_temperature_of_the_mean_frequency_K": 1114, "widest_gap_cm-1": 696, "branch_groups": [{"branches": 38, "range_cm-1": [0, 357], "kinetic_energy_percent": {"N": 55, "Y": 31, "C": 14}}, {"branches": 4, "range_cm-1": [374, 448], "kinetic_energy_percent": {"N": 69, "C": 23}}, {"branches": 6, "range_cm-1": [636, 651], "kinetic_energy_percent": {"C": 65, "N": 35}}, {"branches": 6, "range_cm-1": [675, 700], "kinetic_energy_percent": {"C": 60, "N": 40}}, {"branches": 6, "range_cm-1": [1352, 1366], "kinetic_energy_percent": {"N": 100}}, {"branches": 6, "range_cm-1": [2062, 2257], "kinetic_energy_percent": {"C": 71, "N": 29}}], "zero_point_energy_meV_per_atom": 108.0, "vibrational_free_energy_meV_per_atom": {"50 K": 108, "100 K": 106, "200 K": 97, "298 K": 81, "600 K": 2, "1000 K": -151}, "vibrational_entropy_J_per_K_mol_atoms": {"50 K": 1.5, "100 K": 5.0, "200 K": 12.3, "298 K": 18.3, "600 K": 31.2, "1000 K": 42.3}, "isochoric_heat_capacity_J_per_K_mol_atoms": {"50 K": 3.0, "100 K": 7.7, "200 K": 13.4, "298 K": 16.3, "600 K": 20.5, "1000 K": 22.7}, "isochoric_specific_heat_at_298_K_J_per_g_K": 0.603, "mean_on_site_force_constant_N_per_m": {"Y": 211, "C": 893, "N": 514}, "rms_displacement_along_one_axis_at_298_K_Å": {"Y": 0.091, "C": 0.106, "N": 0.122}, "rms_displacement_along_one_axis_at_0_K_Å": {"Y": 0.039, "C": 0.06, "N": 0.068}, "rms_displacement_by_axis_at_298_K_Å": {"Y": {"c": 0.077, "perpendicular to c": 0.098}, "C": {"c": 0.084, "perpendicular to c": 0.115}, "N": {"c": 0.09, "perpendicular to c": 0.135}}}, "ground_state": {"method": "r²SCAN", "program": "dft", "energy_above_hull_meV_per_atom": 7, "magnetic_order": "none"}, "notes_on_the_results": {"notes": ["The optical frequencies at Γ are without the shift of the longitudinal modes, which takes none above the highest.", "The zone's boundary is listed only where a wave doubles the cell. The softest mode there has 63% of its kinetic energy on Y and 29% on N, and moves the atoms mostly perpendicular to c.", "The remaining notes are on the crystal's structure and ground state.", "The crystal lies 7 meV per atom above another structure of this formula, one built by analogy with a form of Tm₂C₃N₆, in space group C2/m."]}, "run_times": {"this_property": ["r²SCAN single point, 13 runs (22 atoms, 32 k-points): 11 to 25 s each on 4 vCPUs (AMD EPYC), summing to 4.7 min.", "r²SCAN single point, 40 runs (44 atoms, 16 k-points): 13 to 20 s each on 16 vCPUs (AMD EPYC), summing to 10 min.", "r²SCAN DFPT permittivity and Born charges with their ground state (22 atoms, 36 k-points, further k-points of its own for the field's response): 16 s on 16 vCPUs (AMD EPYC).", "phonopy, phonon spectrum and thermal properties from given force constants (22 atoms): 13 s on 4 vCPUs (Intel Xeon).", "phonopy, phonon density of states from given force constants (22 atoms): 5 s on 4 vCPUs (Intel Xeon).", "phonopy, phonon dispersion from given force constants (22 atoms): 2 s on 4 vCPUs (Intel Xeon).", "Together these used 3.2 vCPU-hours."]}}